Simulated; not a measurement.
{"formula": "NdPO4", "space_group": "P2_1/c", "property": "the electronic and static permittivities, Born charges and optical vibrations at Γ", "method": {"name": "the dielectric response, starting from the crystal as relaxed in r²SCAN+D3", "program": "our DFT code", "run_in": "r²SCAN+D3", "as_run": ["Our DFT code calculated the response to a field and the vibrations at Γ by perturbation theory in r²SCAN+D3, for the relaxed crystal."], "by_quantity": ["birefringence: r²SCAN+D3, of the electrons alone, at long wavelengths; in size", "refractive index: r²SCAN+D3, of the electrons alone, at long wavelengths"], "in_general": "Perturbation theory gives the electronic permittivity and, except in most magnets, the Born charges. Where it can't take the ground state's functional, another stands in. Harmonic vibrations give the ions' part. Against measurements, r²SCAN's electronic permittivity was typically 5% off (HSE06's 2%), at worst 31% high or 66% low, and the top frequency 3%. Across 120 crystals, r²SCAN's static permittivity was typically 4% off below 20, and 21% above. Our DFT code gives the electrons' response and force constants. A repeat uses VASP. Our own scripts take slopes where runs give only forces or Berry phases, impose symmetry and sum rules, find the modes, and apply Gonze and Lee's formulas.", "caveats": ["Our PAW files hold the 4f electrons of Nd in the core, as those of a trivalent ion, so its 4f moments and levels are left out unless a method treats that shell by name."]}, "notes": ["Our DFT code calculated the response to a field and the vibrations at Γ by perturbation theory in r²SCAN+D3, for the relaxed crystal."], "values": {"electronic_permittivity": 3.32, "static_permittivity": 10.6, "refractive_index": 1.822, "birefringence": 0.068, "lowest_optical_vibration_at_Γ_in_cm⁻¹": 88, "highest_vibration_at_Γ_without_the_longitudinal_shift_in_cm⁻¹": 1105, "highest_vibration_at_Γ_with_the_longitudinal_shift_in_cm⁻¹": 1183}, "structure": {"cell": {"a": 6.395, "b": 6.96, "c": 8.132, "beta": 126.33}, "sites": [["Nd", "4e", 0.1809, 0.1577, 0.2813], ["P", "4e", 0.3106, 0.6627, 0.1971], ["O", "4e", 0.1179, 0.6668, 0.6187], ["O", "4e", 0.193, 0.505, 0.2515], ["O", "4e", 0.3351, 0.6055, 0.0264], ["O", "4e", 0.4111, 0.2128, 0.1242]], "relaxed_in": "r²SCAN+D3", "starting_structure": "a measured one from the Crystallography Open Database"}, "notes_on_the_results": {"notes": ["Electronic permittivity ε∞, with the ions held: 3.23 along b, and from 3.24 to 3.48 in the plane of a and c, with a mean of 3.32. Well below the gap and above the vibrations, the mean gives a refractive index of 1.822, and the birefringence is 0.068.", "Born charges in e, as means over directions: Nd +4.10, P +3.60 (principal values +3.29, +3.37 and +4.13), O1 −1.95 (principal values −2.57, −1.75 and −1.52), O2 −1.93 (principal values −2.83, −1.90 and −1.07), O3 −1.93 (principal values −2.70, −1.83 and −1.25), O4 −1.89 (principal values −2.69, −1.94 and −1.05).", "Static permittivity, with the ions free and the cell held: 9.46 along b, and from 10.0 to 12.3 in the plane of a and c, with a mean of 10.6. Of the 7.28 that the ions add to the mean, 1.37 comes from the vibration at 210 cm⁻¹ (kinetic energy 53% O and 41% Nd), 0.98 from that at 164 cm⁻¹ (72% O and 18% Nd) and 0.96 from that at 187 cm⁻¹ (69% O and 22% Nd). The lowest vibration that adds 0.1 or more is at 94 cm⁻¹ (82% Nd and 14% O), and adds 0.13. The polar vibrations' mean frequency, weighted by what each adds and taken over inverse squares, is 190 cm⁻¹.", "Optical vibrations at Γ, without the longitudinal shift, run from 88 to 1105 cm⁻¹, and number 69. The lowest one's kinetic energy is 72% Nd and 23% O, and the highest one's 59% O and 41% P. With the field that a long polar wave brings, the highest frequency in any direction is 1183 cm⁻¹."]}, "run_times": {"this_calculation": ["Our DFT code, r²SCAN+D3 DFPT Γ-point phonons, permittivity and Born charges with their ground state (24 atoms, 36 k-points): 5.0 min on 16 vCPUs (AMD EPYC)."]}}